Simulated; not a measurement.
{"property": "adsorption energy", "adsorbate": "MeNH2", "adsorbate_name": "methylamine", "adsorbate_formula": "CH5N", "surface": "α-quartz SiO₂(0001) with 9.7 geminal silanols per nm²", "series": ["Adsorption of ammonia and the methylamines on α-quartz SiO₂(0001) with 9.7 geminal silanols per nm², changing the number of methyl groups", "Adsorption of ammonia and the primary amines, RNH2, on α-quartz SiO₂(0001) with 9.7 geminal silanols per nm², changing the group R", "Adsorption of MeNH2 on hydroxylated SiO₂, changing its form and face"], "definition": "The energy of the slab with one adsorbate, less those of the relaxed clean slab and the free adsorbate, so that a negative one means binding. It has no zero-point, thermal or spin–orbit term.", "method": "Plane-wave PAW DFT, with a dipole correction and Gaussian smearing of 0.01 eV, extrapolated to none. r²SCAN+rVV10 relaxed the slabs at a cutoff of 570 eV with the Γ point. rev-vdW-DF2, RPBE-D3, HSE06-D3 and ωB97M-V are self-consistent single points on those structures, at 510 eV (570 for ωB97M-V). D3 is the dftd3 library's, with zero damping for RPBE and Becke–Johnson damping for HSE06. The free adsorbate is in a box, at Γ. The DFT code's cutoffs are the middle of a smooth edge, and its single points have its search for lower electronic states. The slab's runs have no spin, and that with the adsorbate was tested for a magnetic state.", "slab": "The slab was cut from the bulk crystal, with five planes of Si. Its lowest layers are held at the bulk's places, and their cut bonds are capped with OH. Its top was annealed with the learned potential PET-MAD-S 1.6, and r²SCAN+rVV10 then chose among several forms. Its cell has 35 Si, 84 O and 28 H, and one adsorbate on one side, which is 0.70 per nm².", "search": "The learned potential PET-MAD with D3 proposed poses from 80 starts and 48 further moves. DFT took a few steps in 10 trials, and went on to relax 4. The search was for the whole molecule, and didn't look for its reactions, whose products may lie much lower. Starts were put in contact, so a barrier may lie between the gas and a structure here.", "known_errors": "Against 14 measured energies of small molecules on hydroxylated silica, r²SCAN+rVV10 failed our check. It missed them by 0.51 eV on average (95% of their mean), mostly binding too strongly, and changes between like cases by 0.30 eV (326%). The other methods' errors in the energies were 83% in rev-vdW-DF2, 78% in RPBE-D3, 101% in HSE06-D3 and 93% in ωB97M-V. All but one of those cases set a powder against the best site of a small patch of glass, which has deep hollows and strained Si. They leave out additions across a Si–O bond, by a rule made after the first results. On quartz, the one crystal, r²SCAN+rVV10's error was 5%. In 76 adsorptions of molecules on silicon and, less often, its oxide and nitride, mostly weak ones, the mean differences from our values corrected to CCSD(T) were 8% (0.05 eV) for r²SCAN+rVV10, 10% for rev-vdW-DF2, 12% for ωB97M-V, 15% for RPBE-D3 and 17% for HSE06-D3. In 70 random cases, two searches that were at least as thorough as this one differed by over 0.05 eV in five (by up to 1.2 eV, or about 50%), and in a sixth only one of them found a minimum with the molecule whole. So a lower structure is missed in a few per cent or more. In 25 cases, 1.3 to 2 times the area moved the energy by 0.02 eV on average (1%), and 0.19 at most. In 27 cases on nine crystalline faces, a slab half as thick again moved it by 0.01 eV on average (1%) and 0.08 at most, but on rutile TiO₂(110) the thickness moved it by up to 0.3 eV (12%).", "adsorption_energy_eV": {"r²SCAN+rVV10": -0.74, "rev-vdW-DF2": -0.72, "RPBE-D3": -0.64, "HSE06-D3": -0.72, "ωB97M-V": -0.61}, "agreement": "The 5 functionals agree on the sign. They span 0.13 eV, or 18% of r²SCAN+rVV10's value.", "log10_of_the_desorption_rate_per_s": {"about": "Only an estimate, which takes the binding energy for the barrier. Its prefactor of 1e15 per second is assumed, and could be off by two or three powers of ten. Each 0.1 eV of error in the energy is about another, and r²SCAN+rVV10 mostly binds too strongly, so the true rate is probably higher, and may lie outside the range. A reaction may come first.", "150 °C": {"r²SCAN+rVV10": 6, "range_over_the_functionals": [6, 8]}, "300 °C": {"r²SCAN+rVV10": 8, "range_over_the_functionals": [8, 10]}}, "in_r²SCAN+rVV10": {"geometry": {"about": "A bond here is a distance within 0.4 Å of the sum of two covalent radii, or 0.3 Å with H.", "binding": "No atom of it is within bonding distance of the surface. It donates 1 hydrogen bond and accepts 1 hydrogen bond.", "hydrogen_bonds_ang": [{"surface O–H···N": 1.49}, {"adsorbate N–H···O": 2.04}], "height_of_its_lowest_N_over_the_outermost_O_ang": 2.04, "its_most_changed_bonds_free_and_adsorbed_ang": {"C–N": [[1.462, 1.469]], "C–H": [[1.098, 1.092], [1.09, 1.089], [1.09, 1.09]], "N–H": [[1.012, 1.018], [1.012, 1.013]]}, "largest_move_in_the_slab_but_for_H_ang": {"O": 0.36}, "shortest_distance_to_its_periodic_images_ang": 10.37}, "parts_of_the_energy_eV": {"straining_the_slab": 0.5, "straining_the_adsorbate": 0.01, "joining_the_two_in_those_shapes": -1.25}, "rVV10's_term_within_the_whole_eV": -0.15, "bader_charges_e": {"net_on_the_adsorbate's_atoms": 0.11, "at_its_closest_bonds_before_and_after": {"surface H (which had bonds to 1 O)": [0.64, 0.63], "adsorbate N (which had bonds to 1 C and 2 H)": [-1.03, -1.09], "adsorbate H (which had bonds to 1 N)": [0.34, 0.43], "surface O (which had bonds to 1 H and 1 Si)": [-1.5, -1.5]}}, "dipole_of_the_free_adsorbate_debye": 1.31, "shift_of_the_vacuum_level_on_adsorption_eV": -0.64, "other_relaxed_structures": [{"binding": "No atom of it is within bonding distance of the surface. It donates 1 hydrogen bond and accepts 1 hydrogen bond.", "energy_from_the_same_zero_eV": -0.71}, {"binding": "No atom of it is within bonding distance of the surface. It accepts 1 hydrogen bond.", "energy_from_the_same_zero_eV": -0.57}], "structure": {"about": "In Å, from the slab's nearest atom, with z along the outward normal.", "cell_ang": [[12.878, 0.0, 0.0], [-6.439, 11.153, 0.0], [0.0, 0.0, 26.0]], "adsorbate": ["C -0.65 -2.02 1.17", "N -0.91 -0.58 1.03", "H -1.38 -2.53 1.80", "H -0.68 -2.47 0.18", "H 0.35 -2.17 1.58", "H -0.88 -0.12 1.94", "H -1.83 -0.42 0.62"], "nearest_atoms_of_the_slab": ["H 0.00 0.00 0.00", "O -2.94 -0.33 -1.08", "H -3.30 -1.24 -1.11", "O 0.62 0.37 -0.78", "H 1.62 -2.78 -1.03", "O -1.21 -2.91 -2.36", "H 0.28 -4.72 -0.94", "O -3.42 -2.99 -0.91", "O 1.24 -4.52 -0.90", "Si -2.45 -3.85 -1.91", "O 2.04 -1.90 -1.16", "O -1.70 -5.08 -1.18", "Si -3.45 0.96 -1.90", "Si 1.33 -0.61 -1.84", "H 0.81 1.98 -0.97", "O 0.32 -0.97 -3.08", "O -2.13 1.77 -2.37", "O -4.33 1.96 -0.94", "Si -0.72 -2.06 -3.64"]}}, "orbital_levels_from_the_vacuum_eV": {"about": "A thin slab's edges differ from a thick crystal's, and may be those of either face. An empty level within 1.2 eV of the vacuum is left out.", "r²SCAN+rVV10": {"clean_slab_over_the_whole_zone": {"highest_filled": -8.37, "lowest_empty": -1.91}, "free_adsorbate": {"highest_filled": -5.67}, "with_the_adsorbate_on_the_mesh": {"highest_filled": -6.91, "lowest_empty": -1.28, "shares_of_those_on_the_adsorbate": [0.67, 0.02]}}, "HSE06": {"clean_slab_over_the_whole_zone": {"highest_filled": -9.29, "lowest_empty": -1.64}, "free_adsorbate": {"highest_filled": -6.5}, "with_the_adsorbate_on_the_mesh": {"highest_filled": -7.68, "shares_of_those_on_the_adsorbate": [0.68]}}}, "runs_below": "They are those on the slab with its adsorbate, and any that ran out of memory. The references' had like inputs, and are left out with their warnings. The first steps were stopped after six on purpose, which the DFT code can call a failure.", "run_times": ["search for poses with the learned potential PET-MAD-S 1.6.0 and D3 (154 atoms): 1,463 s on 16 vCPUs (Intel Xeon).", "r²SCAN+rVV10 first steps from several poses in the DFT code, 3 runs (154 atoms): 132 to 253 s each on 8 vCPUs (AMD EPYC).", "r²SCAN+rVV10 relaxation, 4 runs (154 atoms): 51 to 159 s each on 8 vCPUs (AMD EPYC, Intel Xeon).", "r²SCAN+rVV10 single point, 3 runs (154 atoms): 103 to 359 s each on 8 vCPUs (AMD EPYC, Intel Xeon).", "rev-vdW-DF2 and RPBE single points (154 atoms): 30 s on 8 vCPUs (AMD EPYC).", "HSE06 single point (154 atoms): 302 s on 8 vCPUs (AMD EPYC).", "ωB97M-V single point (154 atoms): 607 s on 8 vCPUs (AMD EPYC)."]}